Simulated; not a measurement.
{"series": "Ions by the loss of vinyl from Hf(vinyl)X3, in the gas", "what_changes": "the ligand X", "about": "These values are gathered from the members' own records, and the series may have further members that aren't given here. A pair of members is compared in the methods that have both. The methods disagree on it if two put it in opposite orders, each by more than any stated margin, and it's otherwise too close to tell if one is within that margin. Signs are counted likewise. A percentage is null where the mean size is within the margin. Agreement between methods doesn't show that they're right.", "quantities": [{"quantity": "the threshold at 0 K of dissociative attachment, with the electron on what is lost, in eV", "methods_and_checks": ["A threshold is the least energy that an electron has to bring for the parts at rest, with no barrier or resonance calculated, and a negative one means that the step gives out energy. Single points in PySCF, in a triple-zeta basis with diffuse functions (quadruple zeta for CCSD(T)), on ωB97X-D3(BJ) structures, with a shared spin–orbit shift and, unless the value is vertical, zero-point energy. A member may never have been made. Each ion has the lowest form that any start reached. Other isomers weren't searched for, and may lie lower. Thresholds of attachment aren't checked against measurements."], "members": [{"member": "e⁻ + Hf(vinyl)Cl3 → HfCl3 + C2H3⁻ (X = Cl)", "ωB97M-V": 3.05, "PBE0-D3(BJ)": 3.13, "r²SCAN-D4": 3.07, "B2GP-PLYP-D3(BJ)": 3.2, "CCSD(T)": 3.04}, {"member": "e⁻ + Hf(vinyl)(NMe2)3 → Hf(NMe2)3 + C2H3⁻ (X = NMe2, dimethylamido)", "ωB97M-V": 3.27, "PBE0-D3(BJ)": 3.24, "r²SCAN-D4": 3.17, "B2GP-PLYP-D3(BJ)": 3.35}, {"member": "e⁻ + Hf(vinyl)(OMe)3 → Hf(OMe)3 + C2H3⁻ (X = OMe, methoxo)", "ωB97M-V": 3.08, "PBE0-D3(BJ)": 3.09, "r²SCAN-D4": 3.01, "B2GP-PLYP-D3(BJ)": 3.17}], "agreement": {"margin": 0.05, "all methods": {"on_each_member's_sign": {"agree": 3, "disagree": 0}, "on_each_pair's_order": {"agree": 2, "disagree": 0, "too_close_to_tell": 1}}, "PBE0-D3(BJ) against ωB97M-V": {"on_each_member's_sign": {"agree": 3, "disagree": 0}, "on_each_pair's_order": {"agree": 2, "disagree": 0, "too_close_to_tell": 1}, "mean_difference": 0.02, "mean_absolute_difference_as_percent_of_the_mean_size": 1.3, "mean_absolute_difference_in_changes_between_members_as_percent_of_their_mean_size": 50.0}, "r²SCAN-D4 against ωB97M-V": {"on_each_member's_sign": {"agree": 3, "disagree": 0}, "on_each_pair's_order": {"agree": 2, "disagree": 0, "too_close_to_tell": 1}, "mean_difference": -0.05, "mean_absolute_difference_as_percent_of_the_mean_size": 2.0, "mean_absolute_difference_in_changes_between_members_as_percent_of_their_mean_size": 54.5}, "B2GP-PLYP-D3(BJ) against ωB97M-V": {"on_each_member's_sign": {"agree": 3, "disagree": 0}, "on_each_pair's_order": {"agree": 2, "disagree": 0, "too_close_to_tell": 1}, "mean_difference": 0.107, "mean_absolute_difference_as_percent_of_the_mean_size": 3.4, "mean_absolute_difference_in_changes_between_members_as_percent_of_their_mean_size": 31.8}}}, {"quantity": "the threshold at 0 K of dissociative ionisation, in eV", "methods_and_checks": ["A threshold is the least energy that an electron has to bring for the parts at rest, with no barrier or resonance calculated, and a negative one means that the step gives out energy. Single points in PySCF, in a triple-zeta basis with diffuse functions (quadruple zeta for CCSD(T)), on ωB97X-D3(BJ) structures, with a shared spin–orbit shift and, unless the value is vertical, zero-point energy. A member may never have been made. Each ion has the lowest form that any start reached. Other isomers weren't searched for, and may lie lower. The check that follows covers only the members that are marked as within it. On 16 measured thresholds of dissociative ionisation (of halomethanes, three hydrides and three carbonyls), ωB97M-V is off by a mean of 0.25 eV (2.1%), which passes the limit of 3% that was set beforehand, as do its trends."], "members": [{"member": "e⁻ + Hf(vinyl)Cl3 → HfCl3⁺ + C2H3 + 2 e⁻ (X = Cl)", "ωB97M-V": 11.53, "PBE0-D3(BJ)": 11.4, "r²SCAN-D4": 11.31, "B2GP-PLYP-D3(BJ)": 11.55, "CCSD(T)": 11.51}, {"member": "e⁻ + Hf(vinyl)(NMe2)3 → Hf(NMe2)3⁺ + C2H3 + 2 e⁻ (X = NMe2, dimethylamido)", "ωB97M-V": 9.2, "PBE0-D3(BJ)": 9.0, "r²SCAN-D4": 8.88, "B2GP-PLYP-D3(BJ)": 9.12}, {"member": "e⁻ + Hf(vinyl)(OMe)3 → Hf(OMe)3⁺ + C2H3 + 2 e⁻ (X = OMe, methoxo)", "ωB97M-V": 9.72, "PBE0-D3(BJ)": 9.58, "r²SCAN-D4": 9.47, "B2GP-PLYP-D3(BJ)": 9.67}], "agreement": {"margin": 0.05, "all methods": {"on_each_member's_sign": {"agree": 3, "disagree": 0}, "on_each_pair's_order": {"agree": 3, "disagree": 0}}, "PBE0-D3(BJ) against ωB97M-V": {"on_each_member's_sign": {"agree": 3, "disagree": 0}, "on_each_pair's_order": {"agree": 3, "disagree": 0}, "mean_difference": -0.157, "mean_absolute_difference_as_percent_of_the_mean_size": 1.5, "mean_absolute_difference_in_changes_between_members_as_percent_of_their_mean_size": 3.0}, "r²SCAN-D4 against ωB97M-V": {"on_each_member's_sign": {"agree": 3, "disagree": 0}, "on_each_pair's_order": {"agree": 3, "disagree": 0}, "mean_difference": -0.263, "mean_absolute_difference_as_percent_of_the_mean_size": 2.6, "mean_absolute_difference_in_changes_between_members_as_percent_of_their_mean_size": 4.3}, "B2GP-PLYP-D3(BJ) against ωB97M-V": {"on_each_member's_sign": {"agree": 3, "disagree": 0}, "on_each_pair's_order": {"agree": 3, "disagree": 0}, "mean_difference": -0.0367, "mean_absolute_difference_as_percent_of_the_mean_size": 0.5, "mean_absolute_difference_in_changes_between_members_as_percent_of_their_mean_size": 4.3}}}, {"quantity": "the threshold at 0 K of dissociative attachment, with the electron on what remains, in eV", "methods_and_checks": ["A threshold is the least energy that an electron has to bring for the parts at rest, with no barrier or resonance calculated, and a negative one means that the step gives out energy. Single points in PySCF, in a triple-zeta basis with diffuse functions (quadruple zeta for CCSD(T)), on ωB97X-D3(BJ) structures, with a shared spin–orbit shift and, unless the value is vertical, zero-point energy. A member may never have been made. Each ion has the lowest form that any start reached. Other isomers weren't searched for, and may lie lower. Thresholds of attachment aren't checked against measurements."], "members": [{"member": "e⁻ + Hf(vinyl)Cl3 → HfCl3⁻ + C2H3 (X = Cl)", "ωB97M-V": 2.41, "PBE0-D3(BJ)": 2.46, "r²SCAN-D4": 2.43, "B2GP-PLYP-D3(BJ)": 2.47, "CCSD(T)": 2.27}, {"member": "e⁻ + Hf(vinyl)(NMe2)3 → Hf(NMe2)3⁻ + C2H3 (X = NMe2, dimethylamido)", "ωB97M-V": 3.85, "PBE0-D3(BJ)": 3.66, "r²SCAN-D4": 3.55, "B2GP-PLYP-D3(BJ)": 3.74}, {"member": "e⁻ + Hf(vinyl)(OMe)3 → Hf(OMe)3⁻ + C2H3 (X = OMe, methoxo)", "ωB97M-V": 3.45, "PBE0-D3(BJ)": 3.33, "r²SCAN-D4": 3.25, "B2GP-PLYP-D3(BJ)": 3.41}], "agreement": {"margin": 0.05, "all methods": {"on_each_member's_sign": {"agree": 3, "disagree": 0}, "on_each_pair's_order": {"agree": 3, "disagree": 0}}, "PBE0-D3(BJ) against ωB97M-V": {"on_each_member's_sign": {"agree": 3, "disagree": 0}, "on_each_pair's_order": {"agree": 3, "disagree": 0}, "mean_difference": -0.0867, "mean_absolute_difference_as_percent_of_the_mean_size": 3.7, "mean_absolute_difference_in_changes_between_members_as_percent_of_their_mean_size": 16.7}, "r²SCAN-D4 against ωB97M-V": {"on_each_member's_sign": {"agree": 3, "disagree": 0}, "on_each_pair's_order": {"agree": 3, "disagree": 0}, "mean_difference": -0.16, "mean_absolute_difference_as_percent_of_the_mean_size": 5.4, "mean_absolute_difference_in_changes_between_members_as_percent_of_their_mean_size": 22.2}, "B2GP-PLYP-D3(BJ) against ωB97M-V": {"on_each_member's_sign": {"agree": 3, "disagree": 0}, "on_each_pair's_order": {"agree": 3, "disagree": 0}, "mean_difference": -0.03, "mean_absolute_difference_as_percent_of_the_mean_size": 2.2, "mean_absolute_difference_in_changes_between_members_as_percent_of_their_mean_size": 11.8}}}]}